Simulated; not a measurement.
{"formula": "Fr2LiCoF6", "space_group": "C2/m", "property": "electric field gradients and quadrupole couplings", "method": {"name": "r²SCAN+U (U = 2.3 eV on Co)", "program": "dft", "known_error": "In our tests on 74 crystals, none a known magnet or with a U, 83 quadrupole couplings lay typically 10% from the measured ones, but small ones can be far off, and in four salts with nearly degenerate d orbitals Fe's Mössbauer splittings were mostly 1.6 to 3 times too large."}, "notes": ["The gradients are for atoms at rest. Vzz is the tensor's principal value of largest size. A coupling is the size of eQVzz/h, for the isotope's tabulated quadrupole moment Q (Stone, IAEA, INDC(NDS)-0833, 2021). A site's number counts its element's sites in the structure's order.", "We haven't compared a gradient at Fr1 and Fr2 with measurement, so the known error doesn't cover it.", "The gradients are those of the magnetic state, whose order, uneven filling of the orbitals or slight distortion can give a site a gradient or an asymmetry that the structure's symmetry forbids. Where it makes a site's atoms differ, the largest is given. An NQR line leaves out the hyperfine field of that order, which would split it.", "The values leave out spin–orbit coupling.", "The remaining notes are on the crystal's structure and ground state.", "Nearly all the compounds of Fr from which the hull is built are copies of like elements' compounds, so a missing competing phase is likelier than usual.", "In our tests on five chlorides and bromides, the gap in r²SCAN with a U was up to 1.5 eV too narrow. We have tested no fluoride, whose gap may be several eV too narrow.", "r²SCAN+U can choose the wrong magnetic order, or give one to a crystal that really has none.", "With a U, an order of the d orbitals can distort a crystal far more than it really does."], "caution": "Some of these results are doubtful; see the notes after them.", "structure": {"cell": {"a": 11.562, "b": 6.064, "c": 10.391, "beta": 108.44}, "sites": [["Fr", "4i", 0.1385, 0, 0.3867], ["Fr", "4i", 0.2694, 0, 0.854], ["Li", "4i", 0.4599, 0, 0.221], ["Co", "2a", 0, 0, 0], ["Co", "2d", 0, 0.5, 0.5], ["F", "4i", 0.1643, 0, 0.0977], ["F", "4i", 0.3986, 0, 0.6215], ["F", "8j", 0.0306, 0.2386, 0.8822], ["F", "8j", 0.098, 0.2896, 0.622]], "relaxed_in": "r²SCAN+U (U = 2.3 eV on Co)", "starting_structure": "a guess, made by putting other elements into another crystal's structure, with its cell estimated from like compounds, by learned potentials and a fit to DFT's volumes"}, "values": {"sites": {"Fr1": {"Vzz_1e21_V_per_m2": -3.08, "asymmetry": 0.88}, "Fr2": {"Vzz_1e21_V_per_m2": 9.84, "asymmetry": 0.55}, "Li": {"Vzz_1e21_V_per_m2": 0.156, "asymmetry": 0.56, "isotope": "7Li", "quadrupole_coupling_size_MHz": 0.151, "highest_NQR_line_MHz": 0.079}, "Co1": {"Vzz_1e21_V_per_m2": 16.8, "asymmetry": 0.07, "Vzz_axis": "towards a neighbouring F", "isotope": "59Co", "quadrupole_coupling_size_MHz": 171, "highest_NQR_line_MHz": 36.6}, "Co2": {"Vzz_1e21_V_per_m2": 20.6, "asymmetry": 0.28, "Vzz_axis": "at 42° to its shortest bond (to F)", "isotope": "59Co", "quadrupole_coupling_size_MHz": 209, "highest_NQR_line_MHz": 44.4}, "F1": {"Vzz_1e21_V_per_m2": 7.99, "asymmetry": 0.04}, "F2": {"Vzz_1e21_V_per_m2": 6.96, "asymmetry": 0.58}, "F3": {"Vzz_1e21_V_per_m2": 8.45, "asymmetry": 0.3}, "F4": {"Vzz_1e21_V_per_m2": 7.47, "asymmetry": 0.21}}}, "ground_state": {"method": "r²SCAN+U", "program": "dft", "energy_above_hull_meV_per_atom": 10, "magnetic_order": "ferrimagnetic", "kind_of_order_is_decided_in_this_method": false}, "notes_on_the_results": {"notes": ["By Löwdin's projections, Co1's d orbitals hold 6.70 electrons, and dxy + dx²−y² − (dxz + dyz)/2 − dz² is +0.75, with z along the axis of Vzz; Co2's d orbitals hold 6.73 electrons, and dxy + dx²−y² − (dxz + dyz)/2 − dz² is +0.77, with z along the axis of Vzz. These counts move charge from anions to cations, so they compare only between sites with like neighbours, and to about 0.03 electron. A positive imbalance makes Vzz more positive, but uneven p orbitals, which aren't counted, often outweigh it.", "Where the asymmetry is near 1, Vzz's sign and axis say little.", "The remaining notes are on the crystal's structure and ground state.", "The crystal's relaxation began in space group R-3m with 20 atoms in the primitive cell, and didn't keep that symmetry.", "The magnetic order is undecided, since the lowest states are too close to rank with confidence. Its opposed Co moments are equal, as in an antiferromagnet, and it counts as ferrimagnetic only because no symmetry relates their sites.", "The electrons with a U may settle in several states, and this is the lowest that a search found in this cell."]}, "run_times": {"this_property": ["r²SCAN+U single point with electric field gradients (20 atoms, 108 k-points, spin-polarised): 44 s on 16 vCPUs (Intel Xeon).", "r²SCAN+U single point (20 atoms, 108 k-points, spin-polarised): 55 s on 16 vCPUs (Intel Xeon).", "Together these used 26 vCPU-minutes."]}}